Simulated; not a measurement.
{"pair": "O–Zn", "atomic_numbers": [8, 30], "series": ["Short-range repulsion between O and another atom", "Short-range repulsion between Zn and another atom"], "about": "The energy of two neutral atoms as they're pushed together, over that of the separate atoms in the same method. It sets how an ion scatters and slows in plasma etching, sputtering and implantation. Each value is that of the lowest electronic state found with the nuclei at rest. A real collision can be too fast to stay in that state, and can eject electrons, and in a solid the neighbours change the last few eV.", "method": "All-electron calculations in PySCF, spin-unrestricted, with scalar relativity (spin-free X2C), Gaussian nuclei, density fitting and no spin–orbit coupling. The basis is Dyall's uncontracted all-electron triple-zeta one, to which we added even-tempered diffuse functions, and d and f functions in its gaps. It has no counterpoise correction. Of the functionals, r²SCAN is the main one, and only ωB97M-V has a term for dispersion.", "search": "At each distance r²SCAN searched the spins and the numbers of filled σ, π, δ and φ orbitals, in the like double-zeta basis, with real orbitals and the symmetry C2v. It moved one electron at a time, tried the neighbouring distances' configurations and orbitals, and tried opposite spins on the two atoms. The other methods ranked up to twelve of its configurations within 2 eV of its lowest, in that basis. Its own lowest few and each of theirs were then run in the triple-zeta basis, where each method gives its lowest. They all start from r²SCAN's orbitals, so they can miss a state that it puts higher or lacks, as where Hartree–Fock would part the two spins further, or slide into another of the same symmetry. No solution's stability was tested, so one may be a saddle point, and too high. For each free atom, up to eight within 2 eV were run in every method. A d-block atom was also run from every high-spin filling of its s and d orbitals, and of their hybrids. Under about 100 eV, Hartree–Fock then made a like search of its own for the pair, and gives the lower of its two results. MP2 and CCSD(T) weren't run on that search's states.", "correlated_methods": "CCSD(T) is unrestricted MP2 in the triple-zeta basis, plus the difference between CCSD(T) and MP2 in the double-zeta one, without its highest empty orbitals. For the pair it's the lowest over the configurations that are lowest in r²SCAN, ωB97M-V or MP2. A run with an amplitude over 0.6 has broken down, and isn't counted, for the pair or for an atom. CCSD(T) also needs the same Hartree–Fock determinant in both bases. So under 100 eV it isn't given where a jump in the difference between their MP2 correlation energies suggests otherwise, as at about 0.2% of points. MP2 and CCSD(T) correlate the outer 36 of the 38 electrons, and are given only at distances where a gap still lies between those and the rest. In MP2 tests of four heavy pairs that freeze shallow shells, that raised the repulsion by up to 4% at 20 to 110 eV, and by up to 16% at a few eV.", "formulas": "ZBL, Kr–C and Molière aren't calculations of this pair. They're the general screened Coulomb formulas that simulators of sputtering and implantation use, with the last two on Firsov's screening length, as in SDTrimSP's manual (Mutzke et al., report IPP 2019-02).", "numerical_checks": "A sample of 89 pairs was searched again, about twice as widely. Atoms with open d shells are the hardest to search, and there is one such atom in 39 of those pairs, and two in 14. Of the sample's 1845 distances, the second search was over 0.05 eV lower at 5 (at worst by 0.08 eV, for Mg–La at 2.2 Å, or 4% of its energy of 2.11 eV), and the first at 4 (at worst by 0.12 eV, for Br–Zr at 2 Å, or 7.1% of its energy of -1.67 eV). At 24 test geometries of 12 pairs, a much finer grid, exact integrals on the same density, and dropping fewer nearly dependent functions each moved r²SCAN's repulsion by at most 0.004 eV, and at most 0.7%.", "lab_check": "This sort of pair hasn't been checked against measurements, which we have only for pairs of noble gases. Pairs of noble gases missed our check against 26 curves of 14 pairs, which were fitted to the scattering of fast beams between 1954 and 1974, and mostly come from one review (Leonas, Sov. Phys. Usp. 15, 266 (1973)). At the middles of those curves, from 0.4 to 78 eV, r²SCAN's closest approach is off by a mean 5.4% (the mark was 5%, the signed mean is +3.7% and the worst 13%), CCSD(T)'s by 5.4% and the ZBL formula's by 9.7%. In its changes between pairs, of a mean 0.61 Å, r²SCAN is off by 21% (the mark was a third), with the right sign in 219 of the 222 over 0.1 Å.", "free_atoms_in_r²SCAN": {"O": {"spin": 2, "highest_filled_level_eV": -7.9}, "Zn": {"spin": 0, "highest_filled_level_eV": -6.22}}, "energies_eV": [{"distance_Å": 0.125, "r²SCAN": 11406.6, "LDA": 11397.8, "PBE0": 11405.9, "ωB97M-V": 11408.5, "Hartree–Fock": 11409.1, "MP2": 11408.7, "CCSD(T)": 11407.6, "ZBL": 11403.2, "Kr–C": 11556.9, "Molière": 11062.9}, {"distance_Å": 0.15, "r²SCAN": 8210.2, "LDA": 8202.4, "PBE0": 8209.5, "ωB97M-V": 8211.7, "Hartree–Fock": 8211.1, "MP2": 8211.4, "CCSD(T)": 8210.2, "ZBL": 8280.9, "Kr–C": 8407.2, "Molière": 8060.4}, {"distance_Å": 0.2, "r²SCAN": 4651.9, "LDA": 4645.5, "PBE0": 4651.3, "ωB97M-V": 4653.0, "Hartree–Fock": 4650.7, "MP2": 4652.0, "CCSD(T)": 4650.7, "ZBL": 4798.0, "Kr–C": 4914.8, "Molière": 4739.5}, {"distance_Å": 0.25, "r²SCAN": 2907.4, "LDA": 2901.3, "PBE0": 2906.7, "ωB97M-V": 2908.5, "Hartree–Fock": 2906.1, "MP2": 2907.5, "CCSD(T)": 2906.3, "ZBL": 3017.0, "Kr–C": 3131.8, "Molière": 3059.4}, {"distance_Å": 0.3, "r²SCAN": 1958.6, "LDA": 1952.6, "PBE0": 1958.1, "ωB97M-V": 1959.8, "Hartree–Fock": 1958.6, "MP2": 1959.6, "CCSD(T)": 1958.5, "ZBL": 2003.9, "Kr–C": 2110.2, "Molière": 2104.9}, {"distance_Å": 0.35, "r²SCAN": 1351.2, "LDA": 1345.6, "PBE0": 1351.3, "ωB97M-V": 1352.8, "Hartree–Fock": 1354.7, "MP2": 1353.3, "CCSD(T)": 1352.9, "ZBL": 1385.8, "Kr–C": 1478.7, "Molière": 1515.8}, {"distance_Å": 0.4, "r²SCAN": 925.9, "LDA": 921.8, "PBE0": 925.8, "ωB97M-V": 927.0, "Hartree–Fock": 927.2, "MP2": 927.0, "CCSD(T)": 926.6, "ZBL": 988.9, "Kr–C": 1067.0, "Molière": 1128.8}, {"distance_Å": 0.45, "r²SCAN": 645.5, "LDA": 642.0, "PBE0": 645.5, "ωB97M-V": 646.4, "Hartree–Fock": 646.4, "MP2": 646.2, "CCSD(T)": 645.9, "ZBL": 723.9, "Kr–C": 788.0, "Molière": 861.9}, {"distance_Å": 0.5, "r²SCAN": 459.7, "LDA": 456.7, "PBE0": 459.8, "ωB97M-V": 460.5, "Hartree–Fock": 460.9, "MP2": 460.3, "CCSD(T)": 460.2, "ZBL": 541.2, "Kr–C": 593.1, "Molière": 670.6}, {"distance_Å": 0.6, "r²SCAN": 247.9, "LDA": 245.3, "PBE0": 248.2, "ωB97M-V": 248.6, "Hartree–Fock": 250.1, "MP2": 248.3, "CCSD(T)": 248.6, "ZBL": 318.0, "Kr–C": 351.7, "Molière": 422.8}, {"distance_Å": 0.7, "r²SCAN": 142.6, "LDA": 140.1, "PBE0": 142.9, "ωB97M-V": 143.2, "Hartree–Fock": 145.4, "MP2": 142.8, "CCSD(T)": 143.3, "ZBL": 196.7, "Kr–C": 218.9, "Molière": 276.6}, {"distance_Å": 0.8, "r²SCAN": 84.71, "LDA": 82.47, "PBE0": 85.09, "ωB97M-V": 85.29, "Hartree–Fock": 87.92, "MP2": 85.02, "CCSD(T)": 85.55, "ZBL": 126.4, "Kr–C": 141.4, "Molière": 185.5}, {"distance_Å": 0.9, "r²SCAN": 50.22, "LDA": 48.19, "PBE0": 50.71, "ωB97M-V": 50.86, "Hartree–Fock": 53.98, "MP2": 50.58, "CCSD(T)": 51.14, "ZBL": 83.68, "Kr–C": 94.1, "Molière": 126.6}, {"distance_Å": 1.0, "r²SCAN": 28.84, "LDA": 26.97, "PBE0": 29.42, "ωB97M-V": 29.55, "Hartree–Fock": 33.11, "MP2": 28.99, "CCSD(T)": 29.76, "ZBL": 56.71, "Kr–C": 64.11, "Molière": 87.57}, {"distance_Å": 1.1, "r²SCAN": 15.61, "LDA": 13.89, "PBE0": 16.23, "ωB97M-V": 16.33, "Hartree–Fock": 19.95, "MP2": 15.39, "CCSD(T)": 16.44, "ZBL": 39.2, "Kr–C": 44.5, "Molière": 61.2}, {"distance_Å": 1.2, "r²SCAN": 7.608, "LDA": 6.015, "PBE0": 8.201, "ωB97M-V": 8.274, "Hartree–Fock": 11.68, "MP2": 7.135, "CCSD(T)": 8.308, "ZBL": 27.55, "Kr–C": 31.35, "Molière": 43.14}, {"distance_Å": 1.3, "r²SCAN": 2.926, "LDA": 1.444, "PBE0": 3.472, "ωB97M-V": 3.524, "Hartree–Fock": 6.644, "MP2": 2.4, "CCSD(T)": 3.497, "ZBL": 19.65, "Kr–C": 22.36, "Molière": 30.62}, {"distance_Å": 1.4, "r²SCAN": 0.326, "LDA": -1.06, "PBE0": 0.822, "ωB97M-V": 0.859, "Hartree–Fock": 3.648, "MP2": -0.197, "CCSD(T)": 0.777, "ZBL": 14.21, "Kr–C": 16.1, "Molière": 21.87}, {"distance_Å": 1.5, "r²SCAN": -0.99, "LDA": -2.296, "PBE0": -0.539, "ωB97M-V": -0.51, "Hartree–Fock": 1.683, "MP2": -1.529, "CCSD(T)": -0.651, "ZBL": 10.4, "Kr–C": 11.69, "Molière": 15.69}, {"distance_Å": 1.6, "r²SCAN": -1.528, "LDA": -2.77, "PBE0": -1.116, "ωB97M-V": -1.091, "Hartree–Fock": 0.486, "MP2": -2.086, "CCSD(T)": -1.289, "ZBL": 7.697, "Kr–C": 8.54, "Molière": 11.31}], "closest_approach": {"about": "The turning point of a head-on collision with that energy in the centre-of-mass frame, by interpolating each method's energies.", "values": [{"energy_eV": 1, "distance_Å": {"r²SCAN": 1.367, "LDA": 1.314, "PBE0": 1.391, "ωB97M-V": 1.393, "Hartree–Fock": 1.547, "MP2": 1.346, "CCSD(T)": 1.389, "ZBL": 2.382, "Kr–C": 2.322, "Molière": 2.374}, "formulas'_errors_in_%_of_r²SCAN's_distance": {"ZBL": 74.3, "Kr–C": 69.9, "Molière": 73.6}, "of_the_methods_but_Hartree–Fock": {"spread_in_%_of_r²SCAN's_distance": 5.8, "against_ZBL": "all stop the atoms closer together"}}, {"energy_eV": 3, "distance_Å": {"r²SCAN": 1.298, "LDA": 1.259, "PBE0": 1.314, "ωB97M-V": 1.315, "Hartree–Fock": 1.428, "MP2": 1.283, "CCSD(T)": 1.314, "ZBL": 1.938, "Kr–C": 1.945, "Molière": 2.017}, "formulas'_errors_in_%_of_r²SCAN's_distance": {"ZBL": 49.3, "Kr–C": 49.9, "Molière": 55.4}, "of_the_methods_but_Hartree–Fock": {"spread_in_%_of_r²SCAN's_distance": 4.4, "against_ZBL": "all stop the atoms closer together"}}, {"energy_eV": 10, "distance_Å": {"r²SCAN": 1.164, "LDA": 1.143, "PBE0": 1.173, "ωB97M-V": 1.174, "Hartree–Fock": 1.228, "MP2": 1.159, "CCSD(T)": 1.175, "ZBL": 1.513, "Kr–C": 1.549, "Molière": 1.638}, "formulas'_errors_in_%_of_r²SCAN's_distance": {"ZBL": 29.9, "Kr–C": 33.1, "Molière": 40.7}, "of_the_methods_but_Hartree–Fock": {"spread_in_%_of_r²SCAN's_distance": 2.7, "against_ZBL": "all stop the atoms closer together"}}, {"energy_eV": 30, "distance_Å": {"r²SCAN": 0.993, "LDA": 0.982, "PBE0": 0.997, "ωB97M-V": 0.997, "Hartree–Fock": 1.02, "MP2": 0.994, "CCSD(T)": 0.999, "ZBL": 1.175, "Kr–C": 1.213, "Molière": 1.306}, "formulas'_errors_in_%_of_r²SCAN's_distance": {"ZBL": 18.3, "Kr–C": 22.1, "Molière": 31.5}, "of_the_methods_but_Hartree–Fock": {"spread_in_%_of_r²SCAN's_distance": 1.6, "against_ZBL": "all stop the atoms closer together"}}, {"energy_eV": 100, "distance_Å": {"r²SCAN": 0.768, "LDA": 0.763, "PBE0": 0.769, "ωB97M-V": 0.769, "Hartree–Fock": 0.774, "MP2": 0.768, "CCSD(T)": 0.769, "ZBL": 0.856, "Kr–C": 0.885, "Molière": 0.964}, "formulas'_errors_in_%_of_r²SCAN's_distance": {"ZBL": 11.5, "Kr–C": 15.2, "Molière": 25.5}, "of_the_methods_but_Hartree–Fock": {"spread_in_%_of_r²SCAN's_distance": 0.8, "against_ZBL": "all stop the atoms closer together"}}, {"energy_eV": 300, "distance_Å": {"r²SCAN": 0.568, "LDA": 0.566, "PBE0": 0.568, "ωB97M-V": 0.568, "Hartree–Fock": 0.569, "MP2": 0.568, "CCSD(T)": 0.568, "ZBL": 0.612, "Kr–C": 0.633, "Molière": 0.68}, "formulas'_errors_in_%_of_r²SCAN's_distance": {"ZBL": 7.7, "Kr–C": 11.4, "Molière": 19.8}, "of_the_methods_but_Hartree–Fock": {"spread_in_%_of_r²SCAN's_distance": 0.3, "against_ZBL": "all stop the atoms closer together"}}, {"energy_eV": 1000, "distance_Å": {"r²SCAN": 0.3897, "LDA": 0.3891, "PBE0": 0.3897, "ωB97M-V": 0.3898, "Hartree–Fock": 0.3899, "MP2": 0.3898, "CCSD(T)": 0.3898, "ZBL": 0.3983, "Kr–C": 0.4104, "Molière": 0.422}, "formulas'_errors_in_%_of_r²SCAN's_distance": {"ZBL": 2.2, "Kr–C": 5.3, "Molière": 8.3}, "of_the_methods_but_Hartree–Fock": {"spread_in_%_of_r²SCAN's_distance": 0.2, "against_ZBL": "all stop the atoms closer together"}}, {"energy_eV": 3000, "distance_Å": {"r²SCAN": 0.2464, "LDA": 0.2461, "PBE0": 0.2463, "ωB97M-V": 0.2464, "Hartree–Fock": 0.2463, "MP2": 0.2464, "CCSD(T)": 0.2463, "ZBL": 0.2507, "Kr–C": 0.2552, "Molière": 0.2524}, "formulas'_errors_in_%_of_r²SCAN's_distance": {"ZBL": 1.7, "Kr–C": 3.6, "Molière": 2.5}, "of_the_methods_but_Hartree–Fock": {"spread_in_%_of_r²SCAN's_distance": 0.1, "against_ZBL": "all stop the atoms closer together"}}]}, "momentum_transfer_cross_section": {"about": "The classical scattering integral of 1 − cos θ over the impact area, at that energy in the centre-of-mass frame, by our own quadrature. A calculated curve counts only where it's positive, so the pair's attraction is left out. The nuclear stopping is the energy that the moving atom loses to one at rest, integrated over the impact area, and so is that area times half its loss in a head-on collision. It's for the elements' mean masses, and leaves out electronic stopping.", "values": [{"energy_eV": 100, "area_Å²": {"r²SCAN": 2.23, "LDA": 2.2, "PBE0": 2.23, "ωB97M-V": 2.24, "Hartree–Fock": 2.27, "MP2": 2.24, "CCSD(T)": 2.24, "ZBL": 2.82, "Kr–C": 3.02, "Molière": 3.57}, "formulas'_errors_in_%_of_r²SCAN's_area": {"ZBL": 26.7, "Kr–C": 35.6, "Molière": 60.2}, "nuclear_stopping": {"O on Zn": {"energy_in_the_laboratory_eV": 124, "eV_Å²": {"r²SCAN": 87.6, "ZBL": 111.0}}, "Zn on O": {"energy_in_the_laboratory_eV": 509, "eV_Å²": {"r²SCAN": 358.0, "ZBL": 454.0}}}}, {"energy_eV": 300, "area_Å²": {"r²SCAN": 1.27, "LDA": 1.26, "PBE0": 1.27, "ωB97M-V": 1.27, "Hartree–Fock": 1.27, "MP2": 1.27, "CCSD(T)": 1.27, "ZBL": 1.5, "Kr–C": 1.61, "Molière": 1.89}, "formulas'_errors_in_%_of_r²SCAN's_area": {"ZBL": 18.3, "Kr–C": 26.6, "Molière": 49.3}, "nuclear_stopping": {"O on Zn": {"energy_in_the_laboratory_eV": 373, "eV_Å²": {"r²SCAN": 150.0, "ZBL": 177.0}}, "Zn on O": {"energy_in_the_laboratory_eV": 1526, "eV_Å²": {"r²SCAN": 612.0, "ZBL": 724.0}}}}, {"energy_eV": 1000, "area_Å²": {"r²SCAN": 0.617, "LDA": 0.616, "PBE0": 0.617, "ωB97M-V": 0.618, "Hartree–Fock": 0.617, "MP2": 0.618, "CCSD(T)": 0.618, "ZBL": 0.673, "Kr–C": 0.718, "Molière": 0.795}, "formulas'_errors_in_%_of_r²SCAN's_area": {"ZBL": 9.0, "Kr–C": 16.3, "Molière": 28.8}, "nuclear_stopping": {"O on Zn": {"energy_in_the_laboratory_eV": 1245, "eV_Å²": {"r²SCAN": 243.0, "ZBL": 265.0}}, "Zn on O": {"energy_in_the_laboratory_eV": 5087, "eV_Å²": {"r²SCAN": 992.0, "ZBL": 1080.0}}}}, {"energy_eV": 3000, "area_Å²": {"r²SCAN": 0.279, "LDA": 0.278, "PBE0": 0.279, "ωB97M-V": 0.279, "Hartree–Fock": 0.279, "MP2": 0.279, "CCSD(T)": 0.279, "ZBL": 0.286, "Kr–C": 0.301, "Molière": 0.307}, "formulas'_errors_in_%_of_r²SCAN's_area": {"ZBL": 2.6, "Kr–C": 7.9, "Molière": 9.9}, "nuclear_stopping": {"O on Zn": {"energy_in_the_laboratory_eV": 3734, "eV_Å²": {"r²SCAN": 329.0, "ZBL": 338.0}}, "Zn on O": {"energy_in_the_laboratory_eV": 15260, "eV_Å²": {"r²SCAN": 1340.0, "ZBL": 1380.0}}}}]}, "electronic_states": {"about": "In r²SCAN. The screening is the energy as a share of the bare nuclei's repulsion. The spin is the excess of electrons with one spin over those with the other, or 2S. Where S² is well over S(S + 1), the determinant mixes several spin states, and its spin needn't be the true ground state's. Other methods' spins are given where their lowest configuration's differs. A dipole is positive if the second atom's end is. The next configuration's energy is over the lowest's, and is given only where one that was run lies within 1 eV. It has to differ in its numbers of σ, π, δ or φ electrons, or of doubly filled orbitals.", "values": [{"distance_Å": 0.125, "screening": 0.413, "electrons": "18 σ, 16 π, 4 δ", "spin": 0, "S²": 0.0, "highest_filled_level_eV": -4.84, "dipole_D": -2.34, "starts_tried": 4}, {"distance_Å": 0.15, "screening": 0.356, "electrons": "18 σ, 16 π, 4 δ", "spin": 0, "S²": 0.0, "highest_filled_level_eV": -5.73, "dipole_D": -1.78, "starts_tried": 5}, {"distance_Å": 0.2, "screening": 0.269, "electrons": "18 σ, 16 π, 4 δ", "spin": 0, "S²": 0.0, "highest_filled_level_eV": -5.46, "dipole_D": -0.75, "starts_tried": 5}, {"distance_Å": 0.25, "screening": 0.21, "electrons": "18 σ, 16 π, 4 δ", "spin": 0, "S²": 0.0, "highest_filled_level_eV": -4.95, "dipole_D": 0.2, "starts_tried": 5}, {"distance_Å": 0.3, "screening": 0.17, "electrons": "18 σ, 16 π, 4 δ", "spin": 0, "S²": 0.0, "highest_filled_level_eV": -4.59, "dipole_D": 1.31, "starts_tried": 5}, {"distance_Å": 0.35, "screening": 0.137, "electrons": "18 σ, 16 π, 4 δ", "spin": 0, "S²": 0.0, "highest_filled_level_eV": -7.48, "dipole_D": 0.62, "starts_tried": 5}, {"distance_Å": 0.4, "screening": 0.107, "electrons": "18 σ, 16 π, 4 δ", "spin": 0, "S²": 0.0, "highest_filled_level_eV": -8.02, "dipole_D": -0.62, "starts_tried": 5}, {"distance_Å": 0.45, "screening": 0.084, "electrons": "18 σ, 16 π, 4 δ", "spin": 0, "S²": 0.0, "highest_filled_level_eV": -8.06, "dipole_D": -1.02, "starts_tried": 5}, {"distance_Å": 0.5, "screening": 0.0665, "electrons": "18 σ, 16 π, 4 δ", "spin": 0, "S²": 0.0, "highest_filled_level_eV": -8.12, "dipole_D": -1.3, "starts_tried": 5}, {"distance_Å": 0.6, "screening": 0.043, "electrons": "18 σ, 16 π, 4 δ", "spin": 0, "S²": 0.0, "highest_filled_level_eV": -7.5, "dipole_D": -1.62, "starts_tried": 5}, {"distance_Å": 0.7, "screening": 0.0289, "electrons": "18 σ, 16 π, 4 δ", "spin": 0, "S²": 0.0, "highest_filled_level_eV": -6.92, "dipole_D": -1.61, "starts_tried": 5}, {"distance_Å": 0.8, "screening": 0.0196, "electrons": "18 σ, 16 π, 4 δ", "spin": 0, "S²": 0.0, "highest_filled_level_eV": -6.73, "dipole_D": -1.13, "starts_tried": 5}, {"distance_Å": 0.9, "screening": 0.0131, "electrons": "18 σ, 16 π, 4 δ", "spin": 0, "S²": 0.0, "highest_filled_level_eV": -6.85, "dipole_D": -0.2, "starts_tried": 5}, {"distance_Å": 1.0, "screening": 0.00835, "electrons": "18 σ, 16 π, 4 δ", "spin": 0, "S²": 0.0, "highest_filled_level_eV": -7.09, "dipole_D": 0.92, "starts_tried": 5}, {"distance_Å": 1.1, "screening": 0.00497, "electrons": "18 σ, 16 π, 4 δ", "spin": 0, "S²": 0.0, "highest_filled_level_eV": -7.34, "dipole_D": 2.02, "starts_tried": 5}, {"distance_Å": 1.2, "screening": 0.00264, "electrons": "18 σ, 16 π, 4 δ", "spin": 0, "S²": 0.0, "highest_filled_level_eV": -7.18, "dipole_D": 2.98, "starts_tried": 8}, {"distance_Å": 1.3, "screening": 0.0011, "electrons": "18 σ, 16 π, 4 δ", "spin": 0, "S²": 0.0, "highest_filled_level_eV": -6.91, "dipole_D": 3.75, "starts_tried": 8}, {"distance_Å": 1.4, "screening": 0.000132, "electrons": "18 σ, 16 π, 4 δ", "spin": 0, "S²": 0.0, "highest_filled_level_eV": -6.65, "dipole_D": 4.35, "starts_tried": 8}, {"distance_Å": 1.5, "screening": -0.00043, "electrons": "18 σ, 16 π, 4 δ", "spin": 0, "S²": 0.0, "highest_filled_level_eV": -6.42, "dipole_D": 4.83, "spin_in_other_methods": {"Hartree–Fock": 2}, "next_configuration_eV": 0.91, "starts_tried": 8}, {"distance_Å": 1.6, "screening": -0.000707, "electrons": "18 σ, 16 π, 4 δ", "spin": 0, "S²": 0.0, "highest_filled_level_eV": -6.21, "dipole_D": 5.18, "spin_in_other_methods": {"Hartree–Fock": 2}, "next_configuration_eV": 0.48, "starts_tried": 8}]}, "convergence_with_the_basis": [{"distance_Å": 0.25, "r²SCAN_eV": {"double_zeta": 2937.0, "triple_zeta": 2907.4, "quadruple_zeta": 2906.1}, "triple_over_quadruple_in_%": 0.0}, {"distance_Å": 0.6, "r²SCAN_eV": {"double_zeta": 252.6, "triple_zeta": 247.9, "quadruple_zeta": 247.6}, "triple_over_quadruple_in_%": 0.1}, {"distance_Å": 1.0, "r²SCAN_eV": {"double_zeta": 29.38, "triple_zeta": 28.84, "quadruple_zeta": 28.77}, "triple_over_quadruple_in_%": 0.2}, {"distance_Å": 1.3, "r²SCAN_eV": {"double_zeta": 3.053, "triple_zeta": 2.926, "quadruple_zeta": 2.918}, "triple_over_quadruple_in_%": 0.2}], "against_VASP": {"about": "How close VASP's PAW files can come. These are other runs than those above: r²SCAN without spin and with Fermi smearing of 0.3 eV, for the pair and its atoms, so that both codes treat spin and occupations alike. The values are free energies. VASP had its PBE-made files, a cubic box of 11 Å and the stated cutoff. Its error is against PySCF with all electrons, and includes those of its frozen cores, its overlapping spheres, its cutoff and its box, and that of PySCF's basis. The box's reached 3.5% in tests with Cs, at 3 eV. VASP's error is given as a percentage only where the all-electron repulsion is over 3 eV. A null is a run that didn't converge or finish, as VASP's may not where its spheres overlap far.", "values": [{"distance_Å": 0.7, "all_electrons_eV": 140.8, "VASP_eV": {"O and Zn at 400 eV": 187.1, "O_h_GW and Zn_sv_GW at 900 eV": 186.5}, "error_in_%": {"O and Zn at 400 eV": 32.8, "O_h_GW and Zn_sv_GW at 900 eV": 32.5}}, {"distance_Å": 0.8, "all_electrons_eV": 82.96, "VASP_eV": {"O and Zn at 400 eV": 108.7, "O_h_GW and Zn_sv_GW at 900 eV": 99.96}, "error_in_%": {"O and Zn at 400 eV": 31.0, "O_h_GW and Zn_sv_GW at 900 eV": 20.5}}, {"distance_Å": 0.9, "all_electrons_eV": 48.48, "VASP_eV": {"O and Zn at 400 eV": 61.5, "O_h_GW and Zn_sv_GW at 900 eV": 53.92}, "error_in_%": {"O and Zn at 400 eV": 26.9, "O_h_GW and Zn_sv_GW at 900 eV": 11.2}}, {"distance_Å": 1.0, "all_electrons_eV": 27.1, "VASP_eV": {"O and Zn at 400 eV": 33.28, "O_h_GW and Zn_sv_GW at 900 eV": 28.68}, "error_in_%": {"O and Zn at 400 eV": 22.8, "O_h_GW and Zn_sv_GW at 900 eV": 5.8}}, {"distance_Å": 1.1, "all_electrons_eV": 13.87, "VASP_eV": {"O and Zn at 400 eV": 16.72, "O_h_GW and Zn_sv_GW at 900 eV": 14.27}, "error_in_%": {"O and Zn at 400 eV": 20.5, "O_h_GW and Zn_sv_GW at 900 eV": 2.9}}, {"distance_Å": 1.2, "all_electrons_eV": 5.858, "VASP_eV": {"O and Zn at 400 eV": 7.169, "O_h_GW and Zn_sv_GW at 900 eV": 5.974}, "error_in_%": {"O and Zn at 400 eV": 22.4, "O_h_GW and Zn_sv_GW at 900 eV": 2.0}}, {"distance_Å": 1.3, "all_electrons_eV": 1.165, "VASP_eV": {"O and Zn at 400 eV": 1.793, "O_h_GW and Zn_sv_GW at 900 eV": 1.229}}, {"distance_Å": 1.4, "all_electrons_eV": -1.457, "VASP_eV": {"O and Zn at 400 eV": -1.139, "O_h_GW and Zn_sv_GW at 900 eV": -1.411}}, {"distance_Å": 1.5, "all_electrons_eV": -2.813, "VASP_eV": {"O and Zn at 400 eV": -2.635, "O_h_GW and Zn_sv_GW at 900 eV": -2.782}}, {"distance_Å": 1.6, "all_electrons_eV": -3.411, "VASP_eV": {"O and Zn at 400 eV": -3.303, "O_h_GW and Zn_sv_GW at 900 eV": -3.39}}, {"distance_Å": 1.8, "all_electrons_eV": -3.48, "VASP_eV": {"O and Zn at 400 eV": -3.436, "O_h_GW and Zn_sv_GW at 900 eV": -3.471}}, {"distance_Å": 2.0, "all_electrons_eV": -2.984, "VASP_eV": {"O and Zn at 400 eV": -2.967, "O_h_GW and Zn_sv_GW at 900 eV": -2.98}}]}, "run_times": ["a free atom's levels in PySCF, in r²SCAN and then Hartree–Fock, to choose its frozen core, 2 runs (1 atoms): 2 to 3 s each on 16 vCPUs (AMD EPYC).", "all-electron runs of a free atom in PySCF: a search of its configurations in r²SCAN, and then LDA, PBE0, ωB97M-V, Hartree–Fock, MP2 and CCSD(T), 2 runs (1 atoms): 5 to 40 s each on 16 vCPUs (AMD EPYC).", "all-electron runs of the pair at each distance in PySCF: a search of its configurations in r²SCAN, and then LDA, PBE0, ωB97M-V, Hartree–Fock, MP2 and CCSD(T) (2 atoms): 2,280 s on 16 vCPUs (AMD EPYC).", "a search of the pair's configurations, in all-electron Hartree–Fock in PySCF (2 atoms): 148 s on 16 vCPUs (AMD EPYC).", "a wider search of the pair's configurations, in all-electron r²SCAN in PySCF (2 atoms): 99 s on 16 vCPUs (AMD EPYC).", "all-electron r²SCAN single points without spin in PySCF, of the pair and its atoms (2 atoms): 70 s on 16 vCPUs (AMD EPYC)."]}